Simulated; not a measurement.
{"formula": "ScVP", "space_group": "P4/nmm", "property": "optical response and colour of a metal", "method": {"name": "r²SCAN", "program": "dft", "known_error": "In our tests on 21 metals, its reflectance near 633 nm missed the measured one by 4 percentage points in the median, but by 19 to 28 in copper, TiN and AuAl₂, and in an earlier test by 38 in VN."}, "notes": ["The spectrum is that of independent particles, without local fields or spin–orbit coupling. The free electrons' damping isn't calculated, but taken as 0.1 eV. The transitions between bands are smeared by 0.1 eV, and their lifetimes, which would smooth peaks and dips, are left out.", "A reflectance is a flat surface's at normal incidence, and the colour is that of its mirror reflection in daylight. They and ε are means over polarisations. The film is free-standing and has that mean ε, and the sunlight is AM1.5G. The sphere is far smaller than the wavelength, and a value for a range is a mean over photon energy. The dip is the lowest clear local minimum from 390 to 750 nm, and its place is only rough.", "The lowest plasmon is taken as the first energy at which ε₁ rises through zero with an ε₂ under 2, or under 5 if that zero is sharp. The strongest peak of energy loss can lie far higher. Over 8 eV ε₁ often grazes zero, so the plasmon can be many eV wide, and another zero could have counted. Its energy hasn't been tested against measurement."], "caution": "The crystal's structure or ground state is in some doubt; see the notes after the results.", "structure": {"origin_choice": 2, "cell": {"a": 3.618, "c": 6.997}, "sites": [["Sc", "2c", 0.25, 0.25, 0.3585], ["V", "2a", 0.75, 0.25, 0], ["P", "2c", 0.25, 0.25, 0.7558]], "relaxed_in": "r²SCAN", "starting_structure": "a calculated one from the Alexandria database"}, "values": {"unscreened_plasma_energy_of_free_electrons_eV": 3.66, "least_unscreened_plasma_energy_over_polarisations_eV": 2.83, "polarisation_of_plasmon_and_onset": "across c", "lowest_plasmon_eV": 19.02, "interband_onset_eV": null, "reflectance_percent": {"450 nm": 44, "550 nm": 50, "633 nm": 53, "650 nm": 54}, "permittivity_at_633_nm": {"ε1": 1.3, "ε2": 18}, "dip_in_reflectance": {"wavelength_nm": 480, "reflectance_percent": 43}, "interband_ε2": {"0.5 eV": 39, "0.75 eV": 36, "1 eV": 31, "1.25 eV": 26, "1.5 eV": 25, "2 eV": 18, "3 eV": 18, "5 eV": 7.8}, "colour_CIELAB": {"L*": 76, "a*": 3, "b*": 6, "C*": 7}, "sunlight_absorbed_by_an_opaque_piece_percent": 46, "daylight_through_a_10_nm_film_percent": 28, "width_of_hyperbolic_range_eV": 0.0, "absorption_of_a_small_sphere_in_water_um2_per_um3": {"400 to 700 nm": 15, "700 to 1350 nm": 5.4}, "mean_interband_ε2_from_800_to_2500_nm": 31}, "ground_state": {"method": "r²SCAN", "program": "dft", "energy_above_hull_meV_per_atom": 0, "magnetic_order": "none"}, "notes_on_the_results": {"notes": ["The free electrons' plasma energy is 3.66 eV (4.0 across c and 2.8 along c). The plasmon is given for light polarised across c, where the crystal conducts best. That polarisation's ε₁ first rises through zero at 1.08 eV, but with an ε₂ of 24 that is too damped to count as a plasmon. The lowest zero that is sharp, or has little loss, is the plasmon at 19.02 eV.", "Up to 8 eV, the mean ε₂ of the transitions between bands has local peaks of 18 at 3.0 eV and 10 at 5.3 eV. For light polarised across c, the ε₂ of the transitions between bands is already over 1 at 0.3 eV, the lowest energy that is looked at, so no onset is given. A clear window, in which it stays under 1 just above the plasmon, is looked for only where the plasmon lies under 5 eV.", "At 633 nm, by axis, ε is 5.0 + 21i across c and −6.2 + 14i along c. Depending on the polarisation, it reflects 51% across c and 59% along c, a contrast of 8 points.", "Between 0.5 and 5 eV, a small sphere of it in water absorbs with its most prominent peak at 4.36 eV, where its cross-section for each volume is 48 μm² per μm³ and ε is 0.39 + 7.2i for the polarisation that absorbs most. The sphere's plasmon needs ε₁ near −3.5 and a small ε₂.", "From 1.31 eV to 2.44 eV, ε₁ is negative for one polarisation and positive for another, and that is the widest of several such stretches. But to count as hyperbolic it has to be larger in size than ε₂ in both, and no such range is 0.05 eV wide. Within that stretch it comes nearest at 1.72 eV, where ε is 6.5 + 20i across c and −9.5 + 19i along c.", "The remaining notes are on the crystal's structure and ground state.", "Learned potentials relaxed some other structures of this formula and put them higher, and DFT didn't calculate them, so one may still be lower."]}, "run_times": {"this_property": ["r²SCAN single point with independent-particle optics (6 atoms, 648 k-points, 324-point k-mesh for the optics, 79 bands, k·p interpolation between the k-points): 42 s on 4 vCPUs (AMD EPYC)."]}}